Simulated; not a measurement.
{"formula": "Ru2Rh", "space_group": "Cmcm", "property": "relaxed structure and formation energy", "method": {"name": "r²SCAN", "program": "dft", "known_error": "On alloys and other crystals with few anions or none in our tests, it missed measured formation enthalpies by 0.05 eV per atom and volumes by 1.5% on average. Its competing phases and elements may have used any of our builds. Put on one zero, their energies agreed within 0.13 meV per atom in nine of ten, but about one magnetic run in fifty ended in another state."}, "notes": ["A learned potential took the relaxation's first steps, and DFT finished it. No distortion of lower symmetry was looked for, except any that an order of spins or orbitals brings, so the crystal may be unstable against one.", "The hull is built from a list of measured and predicted phases of these elements, in the same method. Most of those were relaxed by a learned potential and then loosely by DFT, which in a few left the potential's cell as it was.", "In our tests the cohesive energies of 22 transition metals missed by 0.4 eV per atom on average, and a compound carries its elements' errors in proportion.", "The states at the Fermi level are averaged over about 0.1 eV.", "A label such as Ru1 counts that element's sites, in the structure's order.", "The formation energy is relative to hcp Ru and fcc Rh."], "values": {"formation_energy_eV_per_atom": -0.001, "energy_above_hull_meV_per_atom": 7, "cohesive_energy_eV_per_atom": 6.01, "band_gap_eV": 0.0, "states_at_fermi_level_per_eV_per_atom": 0.83, "unenhanced_sommerfeld_coefficient_mJ_per_K2_per_mol_of_atoms": 1.95, "density_g_per_cm3": 12.45, "volume_Å3_per_atom": 13.56, "magnetic_order": "none", "dimensions_of_bonding": 3, "is_polar": false, "nearest_neighbours_Å": {"Ru–Ru": 2.63, "Rh–Rh": 2.65}, "neighbours": {"Ru1": "6 Ru (2 at 2.64, 2 at 2.65 and 2 at 2.70 Å) and 6 Rh (4 at 2.66 and 2 at 2.75 Å) [anticuboctahedron]", "Ru2": "10 Ru at 2.63 to 2.70 Å and 2 Rh at 2.73 Å [anticuboctahedron]", "Rh": "4 Rh (2 at 2.65 and 2 at 2.70 Å) and 8 Ru (4 at 2.66, 2 at 2.73 and 2 at 2.75 Å) [anticuboctahedron]"}, "lowest_mixture_of_other_formulas": [{"formula": "RuRh", "space_group": "P-3m1", "share_of_atoms": 0.667, "formation_energy_eV_per_atom": -0.008, "structure_is_from": "Alexandria"}, {"formula": "Ru", "share_of_atoms": 0.333}], "energy_above_that_mixture_meV_per_atom": 4}, "structure": {"cell": {"a": 2.702, "b": 14.081, "c": 4.277}, "sites": [["Ru", "4c", 0, 0.1141, 0.25], ["Ru", "4c", 0, 0.776, 0.25], ["Rh", "4c", 0, 0.4442, 0.25]], "relaxed_in": "r²SCAN", "before_relaxation": {"source": "a calculated one from the Alexandria database", "space_group": "Cmcm", "cell": {"a": 2.731, "b": 14.244, "c": 4.315}, "sites": [["Ru", "4c", 0, 0.114, 0.25], ["Ru", "4c", 0, 0.7761, 0.25], ["Rh", "4c", 0, 0.4442, 0.25]]}}, "notes_on_the_results": {"notes": ["The crystal lies 7 meV per atom above another structure of this formula, one from Alexandria in space group Cmcm too but with its atoms arranged differently. That structure has a formation energy of −0.008 eV per atom and 13.6 Å³ per atom, and is listed with 6 atoms in its primitive cell. On its own mesh of k-points, that structure's gap is zero in r²SCAN.", "No lower state came from starting with parallel or opposed spins."]}, "run_times": {"relaxation_and_ground_state": ["The learned potential PET-MAD, first guess at the structure, which DFT may not use (6 atoms): 13 s on 4 vCPUs (AMD EPYC).", "r²SCAN single point, 14 runs (6 atoms): from 5 s (400 k-points, light settings) to 17 s (400 k-points, spin-polarised, light settings) on 4 vCPUs (AMD EPYC), summing to 2.6 min.", "r²SCAN single point, 4 runs (12 atoms, spin-polarised, light settings): from 9 s (200 k-points) to 17 s (240 k-points) on 16 vCPUs (AMD EPYC), summing to 54 s.", "r²SCAN relaxation (6 atoms, 450 k-points, 5 steps): 17 s on 4 vCPUs (AMD EPYC).", "r²SCAN relaxation (6 atoms, 1,080 k-points, 3 steps): 7 s on 16 vCPUs (AMD EPYC).", "r²SCAN single point with band energies (6 atoms, 560 k-points, bands at 415 k-points): 8 s on 16 vCPUs (AMD EPYC).", "Together these used 31 vCPU-minutes."]}}